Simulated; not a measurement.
{"formula": "Pd4Cu3In2", "space_group": "C2/m", "property": "plasma frequency and Fermi velocity", "method": {"name": "r²SCAN", "program": "The DFT code and BoltzTraP2 26.3.1", "known_error": "In our tests on 28 metals, its plasma frequencies missed the measured ones by 13% in the median and were mostly too high, most of all in the magnets Fe and FeSn, at 1.7 and 2.6 times the measured."}, "notes": ["BoltzTraP2 interpolated the bands from 3682 irreducible k-points. The sums over the Fermi surface are at 300 K, without spin–orbit coupling. The plasma frequency is Drude's, unscreened. All electrons are taken to have one mean free path λ, which isn't calculated. Correlations that make electrons heavier are left out."], "values": {"plasma_frequency_eV": 6.63, "rms_fermi_velocity_1e5_m_per_s": 8.83, "resistivity_times_mean_free_path_1e-16_ohm_m2": 10.3, "lowest_plasma_frequency_eV": 5.52, "highest_plasma_frequency_eV": 7.39, "resistivity_times_mean_free_path_along_best_axis_1e-16_ohm_m2": 8.94, "resistivity_times_mean_free_path_along_worst_axis_1e-16_ohm_m2": 13.6}, "structure": {"cell": {"a": 8.239, "b": 4.068, "c": 8.202, "beta": 102.37}, "sites": [["Pd", "4i", 0.0139, 0, 0.3361], ["Pd", "4i", 0.3386, 0, 0.1094], ["Cu", "2a", 0, 0, 0], ["Cu", "4i", 0.3457, 0, 0.4497], ["In", "4i", 0.3215, 0, 0.7714]], "relaxed_in": "r²SCAN", "starting_structure": "a calculated one from the Alexandria database"}, "ground_state": {"method": "r²SCAN", "program": "dft", "energy_above_hull_meV_per_atom": 56, "magnetic_order": "none"}, "notes_on_the_results": {"notes": ["The plasma frequency is 7.39 eV at 10° from a, 6.83 along b and 5.52 at 10° from the normal to the ab plane, with a root mean square of 6.63. On their own k-mesh, these sums have 0.32 states per eV and atom at the Fermi level.", "The resistivity times λ is 8.94 × 10⁻¹⁶ Ω m² at 11° from a, 9.31 along b and 13.6 at 11° from the normal to the ab plane, with a harmonic mean of 10.3."]}, "run_times": {"this_property": ["r²SCAN single point with band energies, 11 runs (9 atoms, 320 k-points): from 15 s (bands at 164 k-points) to 28 s (bands at 920 k-points) on 16 vCPUs (AMD EPYC), summing to 3.9 min.", "BoltzTraP2, band interpolation and Boltzmann transport, 3 runs (9 atoms, 5 bands): from 13 s (164 irreducible k-points) to 18 s (1,214 irreducible k-points) on 4 vCPUs (Intel Xeon), summing to 44 s.", "BoltzTraP2, band interpolation and Boltzmann transport (9 atoms, 5 bands, 3,682 irreducible k-points): 39 s on 32 vCPUs (Intel Xeon).", "Together these used 86 vCPU-minutes."]}}